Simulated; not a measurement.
{"formula": "Li4TlBr5", "space_group": "P3m1", "property": "band gap", "method": {"name": "HSE06, without phonons or spin–orbit coupling, but for the values that name the coupling", "program": "dft", "known_error": "In our tests on ten halides of Tl or Pb, HSE06 without spin–orbit coupling missed the measured gap by 0.3 eV on average, either way."}, "notes": ["The change that spin–orbit coupling makes to the gap is from HSE06 made self-consistent with it.", "In our tests on five halides of Tl or Pb, HSE06's gap with the coupling was 0.4 to 1.0 eV narrower than the measured one."], "structure": {"cell": {"a": 4.16, "c": 36.925}, "sites": [["Li", "1a", 0, 0, 0], ["Li", "1a", 0, 0, 0.1773], ["Li", "1a", 0, 0, 0.3551], ["Li", "1a", 0, 0, 0.5326], ["Li", "1a", 0, 0, 0.7664], ["Li", "1b", "1/3", "2/3", 0.0884], ["Li", "1b", "1/3", "2/3", 0.2662], ["Li", "1b", "1/3", "2/3", 0.444], ["Tl", "1b", "1/3", "2/3", 0.6458], ["Tl", "1b", "1/3", "2/3", 0.8792], ["Br", "1a", 0, 0, 0.1086], ["Br", "1a", 0, 0, 0.2864], ["Br", "1a", 0, 0, 0.4641], ["Br", "1a", 0, 0, 0.6973], ["Br", "1a", 0, 0, 0.9307], ["Br", "1b", "1/3", "2/3", 0.0197], ["Br", "1b", "1/3", "2/3", 0.1975], ["Br", "1b", "1/3", "2/3", 0.3753], ["Br", "1b", "1/3", "2/3", 0.5544], ["Br", "1b", "1/3", "2/3", 0.7878]], "relaxed_in": "r²SCAN+rVV10", "starting_structure": "a calculated one from the Alexandria database"}, "values": {"band_gap_eV": 3.21, "gap_type": "indirect", "valence_top_at": "H", "conduction_bottom_at": "M", "least_direct_gap_eV": 3.45, "least_direct_gap_at": "M", "band_gap_with_spin_orbit_eV": 2.97, "least_direct_gap_with_spin_orbit_eV": 3.16}, "ground_state": {"method": "r²SCAN+rVV10", "program": "dft", "energy_above_hull_meV_per_atom": 60, "band_gap_eV": 2.64, "band_gap_with_spin_orbit_eV": 2.41, "magnetic_order": "none"}, "run_times": {"this_property": ["HSE06 single point with band energies, 2 runs (20 atoms): 48 s (16 k-points, bands at 3 k-points) and 2.0 min (36 k-points, bands at 4 k-points) on 16 vCPUs (Intel Xeon).", "HSE06+SOC single point with band energies (20 atoms, 16 k-points, bands at 3 k-points): 4.8 min on 32 vCPUs (Intel Xeon).", "Together these used 3.3 vCPU-hours."]}}